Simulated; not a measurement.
{"formula": "C9H10N2S2", "space_group": "P-1", "property": "refractive index and optical absorption", "method": {"name": "r²SCAN+rVV10 by independent particles, moved to HSE06's gap, without excitons, local fields, phonons or spin–orbit coupling", "program": "dft", "known_error": "In our tests on three crystals of molecules or rare-gas atoms the refractive index was 6 to 9% too high, partly because their relaxed cells are denser than the measured ones."}, "notes": ["Local fields, which are strong in a molecule or a molecular ion, would lower the index most along its bonds, and can halve the birefringence.", "The onsets rest on HSE06's gap, which is too narrow in such crystals, and leave out excitons, which lower a real edge and so take back much of that error, or reverse it. In our two tests, that gap lay 0.3 and 0.4 eV above the measured edge of absorption.", "The remaining notes are on the crystal's structure and ground state.", "In a crystal of molecules, the gap in r²SCAN+rVV10 was typically 35 to 45% narrower than by G₀W₀ in our tests."], "structure": {"cell": {"a": 5.827, "b": 9.235, "c": 9.858, "alpha": 71.23, "beta": 78.11, "gamma": 78.63}, "sites": [["C", "2i", 0.0091, 0.1656, 0.1173], ["C", "2i", 0.033, 0.6937, 0.9863], ["C", "2i", 0.1031, 0.0953, 0.7463], ["C", "2i", 0.1433, 0.9448, 0.8504], ["C", "2i", 0.2282, 0.6599, 0.0585], ["C", "2i", 0.2248, 0.6814, 0.5251], ["C", "2i", 0.3388, 0.9102, 0.9229], ["C", "2i", 0.3812, 0.7686, 0.0264], ["C", "2i", 0.4297, 0.2758, 0.3467], ["H", "2i", 0.0192, 0.3543, 0.58], ["H", "2i", 0.0881, 0.3901, -0.0129], ["H", "2i", 0.1609, 0.1386, 0.173], ["H", "2i", 0.2206, 0.1783, 0.7361], ["H", "2i", 0.2587, 0.5501, 0.1405], ["H", "2i", 0.3149, 0.1935, 0.3516], ["H", "2i", 0.3236, 0.3783, 0.3707], ["H", "2i", 0.4576, 0.9956, 0.8962], ["H", "2i", 0.4621, 0.6929, 0.7596], ["H", "2i", 0.5318, 0.7427, 0.0833], ["N", "2i", 0.0618, 0.8698, 0.3325], ["N", "2i", 0.0802, 0.7246, 0.4246], ["S", "2i", 0.2337, 0.507, 0.6467], ["S", "2i", 0.3884, 0.8248, 0.5155]], "relaxed_in": "r²SCAN+rVV10", "starting_structure": "a measured one from the Crystallography Open Database"}, "values": {"refractive_index_at_long_wavelengths": 1.94, "electronic_permittivity": 3.87, "refractive_index_at_589_nm": 2.07, "refractive_index_at_589_nm_by_polarisation": {"at 44° from c": 1.58, "at 34° from a": 2.02, "at 54° from c": 2.61}, "birefringence_at_long_wavelengths": 0.761, "birefringence_at_589_nm": 1.031, "abbe_number": 7.7, "onset_of_direct_absorption_at_1_per_μm_eV": 3.09, "onset_above_band_gap_eV": 0.02, "onset_of_direct_absorption_at_10_per_μm_eV": 3.18, "direct_absorption_at_589_nm_per_μm": 0, "efficiency_of_an_ideal_solar_cell_0.5_μm_thick_by_direct_absorption_percent": 3.6}, "ground_state": {"method": "r²SCAN+rVV10", "program": "dft", "energy_above_hull_meV_per_atom": 227, "magnetic_order": "none"}, "notes_on_the_results": {"notes": ["Every transition is moved up by 0.66 eV, which makes the least direct gap 3.07 eV, as in HSE06. That is also its band gap.", "The transition across r²SCAN+rVV10's least direct gap, at Γ, is forbidden or nearly so: its Kane energy 2|p|²/m is under 0.01 eV. The first transition at that point whose mean Kane energy is 1 eV or more lies 0.11 eV higher.", "Some polarisation reaches 1 per μm at 3.07 eV, and at 3.57 eV all of them do, a spread of 0.50 eV. The first polarisation lies at 53° from c and the last at 43° from c, 88° apart.", "Up to 10 eV, the mean ε₂, smoothed by 0.1 eV, has 5 peaks, of which the lowest in energy and the most prominent are 7.9 at 3.6 eV, 2.4 at 5.1 eV, 2.9 at 5.8 eV and 2.8 at 6.5 eV.", "The mean indices, the absorption, its onsets and the efficiency are from n and k averaged over the three principal polarisations, whose permittivities are the eigenvalues of the complex tensor. The electronic permittivity is the mean of those eigenvalues in the static limit, and so needn't be the mean index squared.", "Sunlight (AM1.5G) offers 1.5 mA/cm² above the band gap of 3.07 eV, of which a film 500 nm thick on a mirror, with no reflection at its front, absorbs 1.4. With only the radiative loss of a perfect absorber with that gap, a film's efficiency would be 3.6%.", "The remaining notes are on the crystal's structure and ground state.", "Its volume ends 7% smaller than in the measured structure from which it began. The calculation leaves out thermal and zero-point expansion."]}, "run_times": {"this_property": ["HSE06 single point with band energies (46 atoms, 24 k-points, bands at 7 k-points): 33 s on 32 vCPUs (Intel Xeon).", "r²SCAN+rVV10 single point with independent-particle optics (46 atoms, 45 k-points, 183 bands, k·p interpolation between the k-points): 43 s on 16 vCPUs (AMD EPYC).", "r²SCAN+rVV10 single point with independent-particle optics (46 atoms, 45 k-points, 1 k-point for the optics, 61 empty bands): 20 s on 16 vCPUs (AMD EPYC).", "Together these used 34 vCPU-minutes."]}}